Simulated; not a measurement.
{"formula": "Li2MnCr2Ti2(PO4)6", "space_group": "P-1", "property": "magnetic ground state among collinear orders", "method": {"name": "r²SCAN+U (U = 1.7 eV on Mn, 1 eV on Cr and 1.4 eV on Ti)", "program": "dft", "known_error": "On oxides and halides with a U in our tests, it told rightly whether a magnet has a net moment or is an antiferromagnet in 158 of 184, missed measured ordered moments by 0.3 μB on average, and gave an order to 10 of 11 that really have none. Its competing phases and elements may have used any of our builds. Put on one zero, their energies agreed within 0.13 meV per atom in nine of ten, but about one magnetic run in fifty ended in another state."}, "notes": ["The moments are spins alone, and a site's is that within a sphere whose radius is about 0.4 of its atom's shortest bond.", "In our tests on oxides, the gap in r²SCAN with a U missed measured ones by 0.5 eV on average, and was about as often too wide as too narrow."], "caution": "Some of these results are doubtful; see the notes after them.", "values": {"magnetic_order": "ferrimagnetic", "kind_of_order_is_decided_in_this_method": false, "net_moment_μB_per_formula_unit": 1.0, "magnetisation_T": 0.026, "site_moments_μB": {"Mn": -4.32, "Cr": 2.39}, "list_of_orders": [{"order": "spins opposed in all of the Cr–Mn pairs at 2.99 Å, all of the Cr–Cr pairs at 4.94 Å and half at 5.08 Å", "energy_meV_per_magnetic_atom": -10.6}, {"order": "spins opposed in all of the Cr–Mn pairs at 2.99 Å, none of the Cr–Cr pairs at 4.94 Å and half at 5.08 Å", "energy_meV_per_magnetic_atom": -10.6}, {"order": "spins opposed in all of the Cr–Mn pairs at 2.99 Å, all of the Cr–Cr pairs at 4.94 Å and all at 5.08 Å", "energy_meV_per_magnetic_atom": -10.6}, {"order": "the ground state's order (spins opposed in all of the Cr–Mn pairs at 2.99 Å, none of the Cr–Cr pairs at 4.94 Å and none at 5.08 Å)", "energy_meV_per_magnetic_atom": -10.5}, {"order": "parallel spins", "energy_meV_per_magnetic_atom": 0}]}, "structure": {"cell": {"a": 8.517, "b": 8.518, "c": 8.544, "alpha": 90.51, "beta": 119.81, "gamma": 119.48}, "sites": [["Li", "2i", 0.1477, 0.6725, 0.4395], ["Mn", "1a", 0, 0, 0], ["Cr", "2i", 0.2858, 0.1391, 0.4258], ["Ti", "2i", 0.2873, 0.6384, 0.9221], ["P", "2i", 0.2095, 0.2436, 0.7539], ["P", "2i", 0.2142, 0.4629, 0.2515], ["P", "2i", 0.4994, 0.0395, 0.2502], ["O", "2i", 0.0146, 0.4289, 0.244], ["O", "2i", 0.0345, 0.0706, 0.7655], ["O", "2i", 0.1573, 0.3953, 0.7405], ["O", "2i", 0.2041, 0.2776, 0.2464], ["O", "2i", 0.2037, 0.5044, 0.0739], ["O", "2i", 0.209, 0.1997, 0.583], ["O", "2i", 0.3048, 0.0339, 0.2274], ["O", "2i", 0.3401, 0.7624, 0.7438], ["O", "2i", 0.3556, 0.9686, 0.5551], ["O", "2i", 0.4007, 0.8775, 0.0815], ["O", "2i", 0.4099, 0.6364, 0.432], ["O", "2i", 0.4309, 0.3172, 0.9433]], "relaxed_in": "r²SCAN+U (U = 1.7 eV on Mn, 1 eV on Cr and 1.4 eV on Ti)", "starting_structure": "a calculated one from the Materials Project"}, "ground_state": {"method": "r²SCAN+U", "program": "dft", "energy_above_hull_meV_per_atom": 5}, "notes_on_the_results": {"notes": ["By their coarse meshes of k-points, the list's energies can be several meV off.", "The crystal's relaxation began in space group P1 with 37 atoms in the primitive cell, and ended within 0.03 Å of the higher symmetry of space group P-1.", "The magnetic order is undecided, since the lowest states are too close to rank with confidence. One of them has opposed spins and no net moment, and the values are for another. Spins are opposed in all of the Cr–Mn pairs at 2.97 Å.", "No state is clearly lower than this one, of those found from 17 collinear starts. The list's distances and energies, per Mn or Cr atom, are from rougher runs with fewer k-points, on the structure relaxed from parallel spins. With the two compared states relaxed and with the full k-points, this state lies 11.0 meV per Mn or Cr atom below parallel spins. The list leaves out further states, from −10.5 up."]}}